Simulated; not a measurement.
{"formula": "Ag3BiCd2O6", "space_group": "C2/m", "property": "vacancy", "of": {"defect": "Bi vacancy", "ends_as": "Ag on Bi's site beside a vacancy of Ag", "charge": 0}, "method": {"name": "r²SCAN supercell, relaxed in a fixed cell", "program": "dft", "known_error": "In 25 pure metals the vacancy's energy was 0.3 eV from the measured one on average and up to 1.1 eV off; no alloy or metallic compound was checked, and of magnetic compounds only two oxides, whose O vacancies were 0.3 and 0.9 eV too high."}, "notes": ["It is in a supercell of 48 atoms that repeats every 9.5 Å.", "In the compound the chemical potential of Bi is at most its element's, and wherever it is lower, the vacancy costs less by as much.", "The values leave out spin–orbit coupling.", "The remaining notes are on the crystal's structure and ground state.", "r²SCAN puts Cu's and Ag's filled d levels too high, so such a compound's gap is typically 0.8 to 1.5 eV too narrow, and can close."], "values": {"formation_energy_with_its_atom_put_in_its_element_eV": 6.14, "the_same_with_no_atom_moved_eV": 10.45, "element_as": "rhombohedral Bi (space group R-3m)", "change_of_net_moment_muB": 0.0}, "structure": {"cell": {"a": 5.834, "b": 10.142, "c": 6.689, "beta": 107.87}, "sites": [["Ag", "2a", 0, 0, 0], ["Ag", "4g", 0, 0.3494, 0], ["Bi", "2d", 0, 0.5, 0.5], ["Cd", "4h", 0, 0.1669, 0.5], ["O", "4i", 0.1289, 0, 0.3252], ["O", "8j", 0.0926, 0.3454, 0.325]], "relaxed_in": "r²SCAN", "starting_structure": "a guess, made by putting other elements into another crystal's structure, and relaxing or resizing it with learned potentials"}, "ground_state": {"method": "r²SCAN", "program": "dft", "energy_above_hull_meV_per_atom": 0, "magnetic_order": "none"}, "notes_on_the_results": {"notes": ["Relaxing moves the nearest atoms: 6 O by 0.05 to 0.16 Å inwards. One Ag atom moves into the empty site and leaves its own, so the defect is an antisite beside a vacancy of Ag. The distances that shorten by 0.4 Å or more, to under 3.6 Å, are 2 Ag–O from 4.67 to 2.04 Å, 1 Ag–O from 3.73 to 2.05 Å, 1 Ag–O from 3.83 to 2.05 Å, 1 Ag–O from 5.64 to 2.05 Å, 1 Ag–Cd from 3.71 to 3.29 Å, 1 Ag–Cd from 3.82 to 3.31 Å and 5 more, which may include new bonds.", "A learned potential (PET-OMat) gave DFT its first guess. It also pushed the atoms around this vacancy to look for other minima, and the lowest that it reached in that way led DFT to a higher form. The potential also relaxed nearby atoms of other elements into the empty site. Only its lowest result was a further starting structure for DFT, with one Ag moved in from 3.7 Å away. That led to the lowest form. No run began with a new bond between the anions around the site that the Ag left, which might lower the form with the moved Ag. A form with the site still empty could persist behind a barrier, which wasn't calculated. Such a search can miss a still lower form. Also relaxed: the same site from a pushed guess, 2.90 eV higher (its largest move is O's 1.24 Å and its shortest new contact is O–O at 1.33 Å); the same site from its first guess, 3.39 eV higher (its largest move is O's 0.40 Å and its shortest new contact is Ag–Ag at 2.96 Å). Part of that comparison is only on the relaxation's coarser k-points."]}, "run_times": {"this_property": ["The learned potential PET-OMat, relaxations of a supercell with a vacancy (47 atoms, 1 defect position): 59 s on 16 vCPUs (AMD EPYC).", "r²SCAN relaxation in a fixed cell, 6 runs (47 atoms, 24 k-points): from 33 s (7 steps) to 2.5 min (spin-polarised, 9 steps) on 16 vCPUs (AMD EPYC), summing to 6.8 min.", "r²SCAN single point, 15 runs: from 17 s (12 atoms, 720 k-points) to 6.6 min (47 atoms, 180 k-points, spin-polarised) on 16 vCPUs (AMD EPYC), summing to 22 min.", "r²SCAN single point (12 atoms, 96 k-points): 13 s on 4 vCPUs (AMD EPYC).", "r²SCAN relaxation in a fixed cell, 2 runs (24 k-points, 5 steps): 60 s (47 atoms) and 1.9 min (48 atoms) on 16 vCPUs (Intel Xeon).", "r²SCAN single point, 3 runs (47 atoms, 24 k-points): from 3.3 min to 12 min (spin-polarised) on 4 vCPUs (Intel Xeon), summing to 25 min.", "r²SCAN single point (47 atoms, 180 k-points): 5.1 min on 16 vCPUs (Intel Xeon).", "Together these used 12 vCPU-hours.", "Its runs, timed or not, include those on the perfect crystal, but not any shared ones behind its element's energy.", "Besides those, the learned potential PET-OMat, relaxations with an atom of another element moved into the empty site: 6 min on 16 vCPUs (Intel Xeon), for 64 vacancies at once."]}}